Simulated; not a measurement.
{"formula": "CaLa3N4", "space_group": "Pm-3m", "property": "relaxed structure and formation energy", "method": {"name": "r²SCAN", "program": "dft", "known_error": "On compounds other than oxides and halides in our tests, it missed measured formation enthalpies by 0.06 eV per atom and volumes by 1.6% on average. Its competing phases and elements may have used any of our builds. Put on one zero, their energies agreed within 0.13 meV per atom in nine of ten, but about one magnetic run in fifty ended in another state."}, "notes": ["A learned potential took the relaxation's first steps, and DFT finished it. No distortion of lower symmetry was looked for, except any that an order of spins or orbitals brings, so the crystal may be unstable against one.", "The hull is built from a list of measured and predicted phases of these elements, in the same method. Most of those were relaxed by a learned potential and then loosely by DFT, which in a few left the potential's cell as it was.", "The states at the Fermi level are averaged over about 0.1 eV.", "A label such as N1 counts that element's sites, in the structure's order.", "The formation energy is relative to fcc Ca, double hcp La and N₂ molecules.", "Our list of phases has no other structure of this formula, so none was compared."], "caution": "Some of these results are doubtful; see the notes after them.", "structure": {"cell": {"a": 5.208}, "sites": [["Ca", "1a", 0, 0, 0], ["La", "3c", 0, 0.5, 0.5], ["N", "1b", 0.5, 0.5, 0.5], ["N", "3d", 0.5, 0, 0]], "relaxed_in": "r²SCAN", "before_relaxation": {"source": "a calculated one from the Alexandria database", "space_group": "Pm-3m", "cell": {"a": 5.212}, "sites": [["Ca", "1a", 0, 0, 0], ["La", "3c", 0, 0.5, 0.5], ["N", "1b", 0.5, 0.5, 0.5], ["N", "3d", 0.5, 0, 0]]}}, "values": {"formation_energy_eV_per_atom": -1.29, "energy_above_hull_meV_per_atom": 72, "cohesive_energy_eV_per_atom": 5.42, "band_gap_eV": 0.0, "states_at_fermi_level_per_eV_per_atom": 0.5, "unenhanced_sommerfeld_coefficient_mJ_per_K2_per_mol_of_atoms": 1.18, "density_g_per_cm3": 6.03, "volume_Å3_per_atom": 17.66, "magnetic_order": "ferromagnetic", "kind_of_order_is_decided_in_this_method": false, "net_moment_μB_per_formula_unit": 0.96, "dimensions_of_bonding": 3, "is_polar": false, "nearest_neighbours_Å": {"Ca–N": 2.6, "La–N": 2.6}, "neighbours": {"Ca": "6 N at 2.60 Å [CaN₆ octahedron]", "La": "6 N at 2.60 Å, 4 Ca at 3.68 Å and 8 La at 3.68 Å [LaN₆ octahedron]", "N1": "6 La at 2.60 Å", "N2": "2 Ca at 2.60 Å and 4 La at 2.60 Å"}, "lowest_mixture_of_other_formulas": [{"formula": "LaN", "space_group": "I4mm", "share_of_atoms": 0.75, "formation_energy_eV_per_atom": -1.531, "structure_is_from": "our own calculations"}, {"formula": "CaN", "space_group": "C2/m", "share_of_atoms": 0.25, "formation_energy_eV_per_atom": -0.856, "structure_is_by_analogy": true}], "energy_above_that_mixture_meV_per_atom": 72}, "notes_on_the_results": {"notes": ["Through its 6 N, Ca shares edges with 12 La, and corners with 6 Ca (Ca–N–Ca 180°). Through its 6 N, La shares edges with 4 Ca and 8 La, and corners with 6 La (La–N–La 180°).", "The LaN in the mixture lies 12 meV per atom below a measured form, which is in space group Fm-3m (COD 1537959).", "The magnetic order is undecided, since the lowest states are too close to rank with confidence. DFT often gives a metal weak moments that the real one lacks, so this one's may not be real."]}, "run_times": {"relaxation_and_ground_state": ["The learned potential PET-MAD, first guess at the structure, which DFT may not use (8 atoms): 11 s on 4 vCPUs (AMD EPYC).", "r²SCAN single point, 7 runs (8 atoms): from 8 s (5×5×5 k-mesh, spin-polarised) to 18 s (686 k-points, spin-polarised) on 4 vCPUs (AMD EPYC), summing to 91 s.", "r²SCAN single point, 5 runs (spin-polarised): from 6 s (16 atoms, 216 k-points, light settings) to 20 s (16 atoms, 250 k-points, light settings) on 16 vCPUs (AMD EPYC), summing to 65 s.", "r²SCAN relaxation, 5 runs (spin-polarised): from 9 s (8 atoms, 7×7×7 k-mesh, 5 steps) to 45 s (16 atoms, 432 k-points, 5 steps) on 16 vCPUs (AMD EPYC), summing to 1.8 min.", "r²SCAN single point with band energies (8 atoms, 864 k-points, bands at 78 k-points, spin-polarised): 12 s on 16 vCPUs (AMD EPYC).", "r²SCAN single point with band energies (8 atoms, 864 k-points, bands at 2 k-points, spin-polarised): 17 s on 4 vCPUs (AMD EPYC).", "Together these used 58 vCPU-minutes."]}}